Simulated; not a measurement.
{"title": "First ligand exchange, on hydroxylated monoclinic HfO₂(-111), with 2.3 terminal OH, 2.3 bridging OH and 2.3 H₂O per nm²: WF₆ binds at O–H and loses F as HF", "sort": "first ligand exchange", "process": "Steps of this sort occur in a precursor's half-cycle of atomic layer deposition. These molecules and this surface are one of many combinations that were calculated for comparison, and need not be a working process.", "equation": "O–H* + WF₆ → O–WF₅* + HF", "notation": "A star marks what is bound to the surface.", "surface": "hydroxylated monoclinic HfO₂(-111), with 2.3 terminal OH, 2.3 bridging OH and 2.3 H₂O per nm²", "molecules": ["WF₆, tungsten hexafluoride", "HF, hydrogen fluoride"], "series": [{"series": "on several surfaces: WF₆ binds at X–H and loses F as HF", "what_changes": "the surface", "here": "hydroxylated monoclinic HfO₂(-111), with 2.3 terminal OH, 2.3 bridging OH and 2.3 H₂O per nm²"}], "method": {"slab": "The slab was cut from the bulk crystal, with 3 trilayers, of which the lowest is held. Water was partly split on it, at places that were sought with the learned potential PET-MAD and ranked in r²SCAN+rVV10. Its back has the same ending, which is held too. The cell has r²SCAN+rVV10's own lattice constants. For this record DFT relaxed all but the 54 held atoms of the slab's 144 (Hf₃₆H₂₄O₈₄), in a periodic cell of 11.87 by 12.09 Å at 114° (1.31 nm²) that is 27.5 Å high. Any DFT that went into making the slab beforehand, as for its lattice constants, was done in our DFT code, another plane-wave PAW code.", "dft": "Plane-wave PAW DFT in VASP 6.6.1, with a cutoff of 500 eV, the Γ point alone, Gaussian smearing of 0.01 eV and a dipole correction. Each gas is one molecule in a box, at the same cutoff. The PAW datasets are VASP's F_GW_new, H_GW, Hf_sv_GW, O_GW_new and W_sv_GW, whose projectors are applied in real space on slabs. Structures were converged on r²SCAN+rVV10's own forces, to 0.03 eV/Å unless a doubt says otherwise, by our optimiser, in which a learned potential only chooses the next point. Each energy is then a single point from a fresh start, with its total moment held at a whole number. Where a closed shell on a slab had orbitals that polarise easily, or a narrow gap, a start with opposed moments was tried too, and a triplet if that won, if the gap was narrow or, in r²SCAN+rVV10, if one atom had filled and empty levels close together. A molecule with a small gap was tried at other total moments. Other methods began from r²SCAN+rVV10's moments, and on a slab kept an open shell's total. The lowest state is given, and that search can miss a lower one. The values in HSE06-D3(BJ), rev-vdW-DF2 and RPBE are such single points on r²SCAN+rVV10's structures, and not those methods' own minima or saddles. RPBE has no dispersion term, so can put a state that dispersion binds, as it does a large adsorbed molecule, far too high. Short launches in RPBE start each run, seed its spins, and print the charges of r²SCAN+rVV10's orbitals, which they then hold still. Their energies and forces, of which VASP can warn, aren't used.", "search": "Paths were searched with the potential PET-MAD (PET-MAD-S 1.6, learned from r²SCAN without spin), with D3(BJ) added. From 30 choices of reacting atoms it relaxed 278 poses with the bonds half made, tried to climb from 35 of them to saddles, and drove the bonds from 20 other starts, and found 9 paths, repeats included. The choices were of these sorts: at an OH₂ bonded to one Hf, with that group's own hydrogen; at an OH bonded to one Hf, with that group's own hydrogen; at an OH bonded to two Hf, with that group's own hydrogen; at an OH₂ bonded to one Hf, with the proton of a neighbour, an OH bonded to one Hf; at an OH bonded to two Hf, with the proton of a neighbour, an OH bonded to one Hf; at an OH₂ bonded to one Hf, with the proton of a neighbour, an OH bonded to two Hf; at an OH bonded to one Hf, with the proton of a neighbour, an OH₂ bonded to one Hf; at an OH bonded to one Hf, with the proton of a neighbour, an OH bonded to two Hf; and 5 more. A second learned potential made 190 further searches for saddles and relaxed 200 poses of the adsorbed gas. 6 of the lowest paths were then tried in DFT. The record gives one that runs downhill from the gas if there is one, and otherwise the lowest, preferring those without side reactions. Each saddle has a negative curvature in DFT, and was followed down on both sides. A lower path, or another reaction altogether, may exist. Any barrier between the gas and the path's start wasn't searched for in DFT.", "zero_point_terms": "They are harmonic, from the vibrations of 13 atoms at and around the reacting bonds, with all the others held. Each is for r²SCAN+rVV10's own states, and needn't suit a method whose value is between others. DFT's are from central differences of 0.03 Å, which soften the turning of an X–H, so that a free H₂'s or HF's reads up to about 200i cm⁻¹. "}, "known_errors": ["This sort of step missed our check against measurements. Against 4 measured apparent activation energies, of silanes with silica's OH and of water with Al–CH₃, with zero-point terms added, r²SCAN+rVV10 was off by 0.27 eV on average (31% of their mean size), and too low in 2. On the same structures the error was 0.26 eV (30%) in HSE06-D3(BJ), 0.28 eV (33%) in rev-vdW-DF2, 0.48 eV (56%) in RPBE. Of 5 differences over 0.3 eV between those cases, r²SCAN+rVV10 had the right sign in 3, and was off by 0.45 eV (55%) on average. One reference was measured in supercritical CO₂, and one is our slope through two measured rates. No barrier of a metal precursor, or on a nitride, was checked. As a rough test of energies, one molecule's ligand exchanges in r²SCAN+rVV10 released this share of a whole cycle's measured heat, which includes the film's condensation: 72% for Al₂O₃. These checks, and any counts of repeated searches, are from calculations in our DFT code, another code. On our DFT code's structures for 81 cases, VASP's barriers and energies differed from that code's by a mean 0.016 eV in r²SCAN+rVV10 (1.4% of their mean size), by 0.009 eV or less in HSE06-D3(BJ) and RPBE (under 1%), and by 0.031 eV in rev-vdW-DF2 (3%). In the 38 quickest of 64 cases that were repeated whole, r²SCAN+rVV10's values differed by a median 0.013 eV (1%). But three of those searches ended with another path or site, and had values up to fourfold, or 1.5 eV, apart.", "In 97 random steps of this kind, searched with one potential, a second search with twice the tries found a path more than 0.1 eV lower, or one with no barrier, in 16, where barriers averaged 0.9 eV. Three slower ones hadn't ended, and neither search can find a mechanism that wasn't among its routes.", "In our DFT code, a finer k-mesh moved barriers and reaction energies by under 0.01 eV on average (under 1%), and by 0.17 eV at most.", "Energies are electronic ones, extrapolated to no smearing, with no zero-point, thermal or entropy terms and no spin–orbit coupling. They hold for this slab and coverage, and the slab's size wasn't varied for this case."], "doubts": ["Some of these results are doubtful; see the notes after them."], "reacting_bonds": {"site_and_mechanism": "at an OH bonded to one Hf, with that group's own hydrogen, from a start that also touches an O atom bonded to three Hf", "bonds_to_form": ["H143–F146", "W145–O131"], "bonds_to_break": ["O131–H143"], "pairs_that_the_search_drew_together": ["W145–O120"], "bonds_free_to_break_or_stay": ["W145–F146"]}, "outcome": "One saddle was found on the path. The path's largest rise is from the adsorbed complex to the products apart.", "values": [{"quantity": "barrier", "definition": "The energy of the saddle less that of the adsorbed complex. The path itself starts 0.87 eV above the latter, and no barrier between those two was calculated.", "eV": null}, {"quantity": "saddle's energy from the gas", "definition": "The energy of the saddle less that of the reactants apart. It's negative where the saddle lies below the gas's level.", "eV": {"r²SCAN+rVV10": -1.68, "HSE06-D3(BJ)": -1.55, "rev-vdW-DF2": -1.05, "RPBE": 0.72}, "agreement": "The slab's 3 methods with dispersion agree on the sign, and span 0.63 eV, or 37% of r²SCAN+rVV10's value. RPBE, without dispersion, has the opposite sign to r²SCAN+rVV10.", "zero_point_term_to_add_eV": {"r²SCAN+rVV10": 0.04}}, {"quantity": "reverse barrier, with further reactions", "definition": "The energy of the saddle less that of the path's end. It isn't that of the equation as written, since other bonds have changed too (in the path's end, Hf117–F146 formed, and H143–F146 parted).", "eV": null, "withheld_because": ["The path's end isn't the equation's product, since O131–H143 formed, and H143–F146 parted again as it relaxed."]}, {"quantity": "largest rise", "definition": "Each method's own largest rise from one state to a later one, between the reactants and the products, among the states that it calculated. In r²SCAN+rVV10 it's from the adsorbed complex to the products apart.", "eV": {"r²SCAN+rVV10": 1.44, "HSE06-D3(BJ)": 1.21, "rev-vdW-DF2": 1.17, "RPBE": 0.82}, "agreement": "The slab's 3 methods with dispersion span 0.27 eV, or 19% of r²SCAN+rVV10's value.", "zero_point_term_to_add_eV": {"r²SCAN+rVV10": -0.11}}, {"quantity": "adsorption energy", "definition": "The energy of the adsorbed complex less that of the reactants apart. It's negative where the gas binds. The value includes a change of the surface's own, in which Hf114–O133 parted. Places near the reacting sites were searched, and DFT also began from the lowest pose of a separate search over the whole face.", "eV": {"r²SCAN+rVV10": -2.8, "HSE06-D3(BJ)": -2.61, "rev-vdW-DF2": -2.05, "RPBE": -0.09}, "agreement": "The slab's 3 methods with dispersion agree on the sign, and span 0.75 eV, or 27% of r²SCAN+rVV10's value. RPBE, without dispersion, has the same sign as r²SCAN+rVV10.", "zero_point_term_to_add_eV": {"r²SCAN+rVV10": 0.06}}, {"quantity": "reaction energy", "definition": "The energy of the products apart less that of the reactants apart. It's negative where the step releases energy. The surface after was relaxed from this path's end, and may not be in its lowest form.", "eV": {"r²SCAN+rVV10": -1.36, "HSE06-D3(BJ)": -1.4, "rev-vdW-DF2": -0.88, "RPBE": 0.57}, "agreement": "The slab's 3 methods with dispersion agree on the sign, and span 0.52 eV, or 38% of r²SCAN+rVV10's value. RPBE, without dispersion, has the opposite sign to r²SCAN+rVV10.", "zero_point_term_to_add_eV": {"r²SCAN+rVV10": -0.05}}, {"quantity": "reaction energy to the lowest product found", "definition": "The same equation's energy, to the lowest product of a separate search over sites and conformers, which a learned potential proposed and DFT relaxed. No path to that product was calculated. This case's series take this value. Its route or site, before it relaxed: at an OH bonded to one Hf, with that group's own hydrogen, from a start that also touches an O atom bonded to three Hf. In it O120 is bonded to W145, Hf117, Hf105 and Hf112; O131 is bonded to W145 and Hf105; W145 is bonded to O131, F149, F148, F147, F150, F151 and O120.", "eV": {"r²SCAN+rVV10": -1.51, "HSE06-D3(BJ)": -1.59, "rev-vdW-DF2": -1.05, "RPBE": 0.29}, "agreement": "The slab's 3 methods with dispersion agree on the sign, and span 0.54 eV, or 36% of r²SCAN+rVV10's value. RPBE, without dispersion, has the opposite sign to r²SCAN+rVV10."}, {"quantity": "reaction energy before anything leaves, with further reactions", "definition": "The energy of the path's end less that of the reactants apart. It isn't that of the equation as written, since other bonds have changed too (in the path's end, Hf117–F146 formed, and H143–F146 parted).", "eV": null, "withheld_because": ["The path's end isn't the equation's product, since O131–H143 formed, and H143–F146 parted again as it relaxed."]}, {"quantity": "desorption energy of what leaves, with further reactions", "definition": "The energy of the products apart less that of the path's end. It includes the surface's relaxation afterwards, and no barrier to it was searched for. It isn't that of the equation as written, since other bonds have changed too (in the path's end, Hf117–F146 formed, and H143–F146 parted).", "eV": null, "withheld_because": ["The path's end isn't the equation's product, since O131–H143 formed, and H143–F146 parted again as it relaxed."]}], "notes": ["No rate is given, since the barrier or the vibrations that were calculated don't support one.", "HSE06-D3(BJ)'s exact exchange is on VASP's coarser grid (PRECFOCK = Fast). "], "states": {"about": "All of these are r²SCAN+rVV10's, unless a key names another method. An atom's number is its place in the cell, and a bonded neighbour is any atom within about 1.3 times the sum of the covalent radii, which at a saddle can be a mere contact. Energies count from the surface before the step, with any arriving gas far away. An imaginary wavenumber is from DFT's curvature along a direction that the optimiser's model gave, so its size is roughly a lower limit. Stiff vibrations are the harmonic ones above 1300 cm⁻¹, of the atoms around the reacting bonds alone. A slab's gap and edges are those of the whole thin slab at its k-points, surface states and underside included, so they aren't the material's own. Where a molecule has no bound empty level, its LUMO is a state of its box. The dipole is the whole cell's, and is positive where its positive end is on top. Bader's charges are from VASP's smooth valence density, in basins that critic2 found, and in tests lay up to 0.23 e from those of our DFT code (about 6% of Si's, and 10% of H's). ", "in_order": [{"state": "the surface before the step", "is": "a minimum", "lengths_Å": {"O131–H143": 0.96}, "stiff_vibrations_per_cm": [3800], "bonded_neighbours_Å": {"O120": "Hf117 2.15, Hf105 2.18, Hf112 2.18", "O131": "H143 0.96, Hf105 2.09", "H143": "O131 0.96"}, "bader_charges_e": {"O120": -1.35, "O131": -1.33, "H143": 0.64}, "gap_eV": {"r²SCAN+rVV10": 4.82, "HSE06-D3(BJ)": 5.85}, "band_edges_from_the_vacuum_eV": {"r²SCAN+rVV10": {"highest_filled": -6.56, "lowest_empty": -1.74}, "HSE06-D3(BJ)": {"highest_filled": -7.28, "lowest_empty": -1.43}}, "dipole_e_Å": 0.0}, {"state": "the arriving gas", "is": "a molecule of WF₆", "lengths_Å": {"W145–F146": 1.84}, "bonded_neighbours_Å": {"W145": "F146 1.84, F147 1.84, F150 1.84, F149 1.84, F148 1.84, F151 1.84", "F146": "W145 1.84"}, "bader_charges_e": {"W145": 3.44, "F146": -0.57}, "homo_lumo_gap_eV": {"r²SCAN+rVV10": 5.91, "HSE06-D3(BJ)": 7.31}}, {"state": "the adsorbed complex", "is": "a minimum off the path, the lowest that was found with the gas whole, which may lie at another site", "energy_eV": -2.8, "lengths_Å": {"W145–F146": 2.11, "F148–Hf116": 2.11, "W145–O118": 1.95}, "stiff_vibrations_per_cm": [3828], "bonded_neighbours_Å": {"Hf116": "O110 1.98, O91 2.05, O122 2.15, O94 2.15, O124 2.17, O118 2.33, F148 2.11", "O118": "W145 1.95, Hf114 2.32, Hf116 2.33, Hf103 2.38", "W145": "F151 1.86, F147 1.87, F149 1.87, F150 1.97, F146 2.11, F148 2.11, O118 1.95, O130 2.09", "F146": "W145 2.11, Hf114 2.15", "F148": "Hf116 2.11, W145 2.11"}, "bader_charges_e": {"Hf116": 2.68, "O118": -1.23, "W145": 3.33, "F146": -0.72, "F148": -0.71, "sum over the atoms from the gas": -0.53}, "gap_eV": {"r²SCAN+rVV10": 2.28, "HSE06-D3(BJ)": 3.32}, "dipole_e_Å": -0.42, "other_bonds_since_the_reactants": "Hf103–F150, Hf114–F146, Hf115–O133, Hf116–F148, O118–W145 and O130–W145 formed, and Hf114–O133 parted"}, {"state": "the path's start", "is": "a minimum", "energy_eV": -1.92, "lengths_Å": {"H143–F146": 2.13, "W145–O131": 1.88, "O131–H143": 0.97, "W145–O120": 1.99, "W145–F146": 2.11}, "other_bonds_since_the_reactants": "Hf105–F147, Hf105–F151 and Hf117–F146 formed, and Hf105–O131 parted"}, {"state": "the saddle", "is": "a saddle", "energy_eV": -1.68, "lengths_Å": {"H143–F146": 1.62, "W145–O131": 1.84, "O131–H143": 0.99, "W145–O120": 1.92, "W145–F146": 2.83}, "angles_deg": {"O131–H143–F146": 136, "W145–F146–H143": 56, "H143–O131–W145": 108, "F146–W145–O131": 58}, "stiff_vibrations_per_cm": [3335], "bonded_neighbours_Å": {"O120": "W145 1.92, Hf117 2.46, Hf105 2.47, Hf112 2.49", "O131": "H143 0.99, W145 1.84", "H143": "O131 0.99", "W145": "O131 1.84, O120 1.92, F148 1.84, F149 1.92, F150 1.93, F151 2.03, F147 2.06", "F146": "Hf117 2.02"}, "bader_charges_e": {"O120": -1.2, "O131": -1.07, "H143": 0.71, "W145": 3.26, "F146": -0.76}, "gap_eV": {"r²SCAN+rVV10": 2.72, "HSE06-D3(BJ)": 3.78}, "dipole_e_Å": -0.41, "other_bonds_since_the_reactants": "Hf105–F147, Hf105–F151 and Hf117–F146 formed, and Hf105–O131 parted"}, {"state": "the path's end", "is": "a minimum", "lengths_Å": {"H143–F146": 1.4, "W145–O131": 1.81, "O131–H143": 1.04, "W145–O120": 1.91, "W145–F146": 3.11}, "stiff_vibrations_per_cm": [2557], "bonded_neighbours_Å": {"O120": "W145 1.91, Hf117 2.43, Hf105 2.46, Hf112 2.57", "O131": "H143 1.04, W145 1.81", "H143": "O131 1.04", "W145": "O131 1.81, O120 1.91, F148 1.85, F150 1.92, F149 1.93, F147 2.05, F151 2.07", "F146": "Hf117 2.06"}, "bader_charges_e": {"O120": -1.2, "O131": -1.05, "H143": 0.71, "W145": 3.25, "F146": -0.76}, "gap_eV": {"r²SCAN+rVV10": 2.85, "HSE06-D3(BJ)": 3.91}, "dipole_e_Å": -0.47, "other_bonds_since_the_reactants": "Hf105–F147, Hf105–F151 and Hf117–F146 formed, and Hf105–O131 parted"}, {"state": "the surface after the step", "is": "a minimum", "lengths_Å": {"W145–O131": 1.76, "W145–O120": 1.92}, "bonded_neighbours_Å": {"O120": "W145 1.92, Hf112 2.32, Hf105 2.42, Hf117 2.42", "O131": "W145 1.76, Hf117 2.24", "W145": "O131 1.76, O120 1.92, F150 1.88, F148 1.88, F149 1.97, F147 2.08, F151 2.14"}, "bader_charges_e": {"O120": -1.24, "O131": -0.96, "W145": 3.21}, "gap_eV": {"r²SCAN+rVV10": 3.18, "HSE06-D3(BJ)": 4.24}, "band_edges_from_the_vacuum_eV": {"r²SCAN+rVV10": {"highest_filled": -7.24, "lowest_empty": -4.06}, "HSE06-D3(BJ)": {"highest_filled": -7.99, "lowest_empty": -3.74}}, "dipole_e_Å": -0.47, "other_bonds_since_the_reactants": "Hf105–F147, Hf105–F151 and Hf117–O131 formed, and Hf105–O131 parted"}, {"state": "the leaving gas", "is": "a molecule of HF", "lengths_Å": {"H143–F146": 0.92}, "stiff_vibrations_per_cm": [4056], "bonded_neighbours_Å": {"H143": "F146 0.92", "F146": "H143 0.92"}, "bader_charges_e": {"H143": 0.78, "F146": -0.78}, "homo_lumo_gap_eV": {"r²SCAN+rVV10": 9.71, "HSE06-D3(BJ)": 10.73}}]}, "structures": {"about": "Positions in Å of the reacting groups and the atoms that hold them, with the vacuum along +z. The slab is periodic in its plane, so two bonded atoms may be printed a cell apart. The minima and saddles are r²SCAN+rVV10's.", "the path's start": "Hf105 -3.68 9.36 14.78; Hf112 -1.09 6.81 15.02; Hf117 -0.56 11.00 15.22; O120 -1.60 8.95 15.95; O131 -1.98 10.34 19.34; H143 -1.10 10.73 19.38; W145 -2.27 9.33 17.79; F146 -1.02 10.95 17.27; F147 -3.71 8.25 16.67; F148 -2.39 7.65 18.56; F149 -0.40 8.82 18.18; F150 -4.00 9.51 18.61; F151 -3.30 10.62 16.63", "the saddle": "Hf105 -3.69 9.36 14.78; Hf112 -1.08 6.78 15.00; Hf117 -0.55 11.03 15.29; O120 -1.63 8.97 16.07; O131 -2.19 10.58 18.99; H143 -1.43 11.12 18.68; W145 -2.41 9.17 17.82; F146 -0.59 11.27 17.29; F147 -3.74 8.14 16.64; F148 -2.54 7.55 18.69; F149 -0.58 8.83 18.32; F150 -4.17 9.33 18.60; F151 -3.32 10.56 16.65", "the path's end": "Hf105 -3.69 9.37 14.79; Hf112 -1.07 6.78 15.00; Hf117 -0.53 11.04 15.30; O120 -1.64 9.03 16.10; O131 -2.10 10.70 18.78; H143 -1.31 11.20 18.32; W145 -2.42 9.18 17.84; F146 -0.39 11.47 17.31; F147 -3.74 8.12 16.68; F148 -2.55 7.61 18.80; F149 -0.59 8.83 18.32; F150 -4.15 9.40 18.64; F151 -3.39 10.55 16.62"}, "notes_on_the_results": {"doubts": ["The path's start lies 0.87 eV above the adsorbed complex. No path up to it was converged, so a higher saddle may lie there. Or a much easier way may start from that complex.", "By the path's end, Hf117–F146 formed, and H143–F146 parted too. The equation doesn't show that, and the energies include it."]}, "run_times": ["search for the step's paths with the learned potential PET-MAD and D3(BJ) (151 atoms): 7,431 s on 16 vCPUs (AMD EPYC).", "first guesses at the step's saddles with the learned potential PET-MAD and D3(BJ) (151 atoms): 564 s on 16 vCPUs (AMD EPYC).", "searches for saddles and their ends with a learned potential, and not DFT, 3 runs (151 atoms): 45 to 800 s each on one shared H100.", "turning groups about their bonds, with no energies: 4 s on 4 vCPUs (Intel Xeon).", "relaxations with a learned potential, and not DFT, 2 runs (149 to 151 atoms): 46 to 68 s each on one shared H100.", "checks of the proposed structures with the learned potential PET-MAD and D3(BJ), 2 runs (151 atoms): 38 to 1,255 s each on 8 vCPUs (Intel Xeon).", "r²SCAN+rVV10 relaxation in VASP, with the learned potential PET-MAD choosing the steps, 11 runs (144 to 151 atoms): 656 to 1,590 s each on 32 vCPUs (AMD EPYC, Intel Xeon).", "r²SCAN+rVV10 single point in VASP, after a rough start in RPBE, 14 runs (144 to 151 atoms): 365 to 739 s each on 32 vCPUs (AMD EPYC, Intel Xeon).", "r²SCAN+rVV10 relaxation of a molecule in VASP, with the learned potential PET-MAD choosing the steps, 2 runs (2 to 7 atoms): 83 to 1,359 s each on 8 vCPUs (AMD EPYC).", "r²SCAN+rVV10 single point of a molecule in VASP, after a rough start in RPBE, 2 runs (2 to 7 atoms): 116 to 162 s each on 8 vCPUs (AMD EPYC).", "r²SCAN+rVV10 search for saddles and their ends in VASP, with the learned potential PET-MAD choosing the steps (151 atoms): 14,043 s on 32 vCPUs (AMD EPYC).", "search for the lowest product with the learned potential PET-MAD and D3(BJ) (151 atoms): 1,092 s on 16 vCPUs (AMD EPYC).", "rev-vdW-DF2 single point in VASP, after a rough start in RPBE, 6 runs (144 to 151 atoms): 440 to 1,135 s each on 16 vCPUs (AMD EPYC).", "RPBE single point in VASP, after a rough start in RPBE, 6 runs (144 to 151 atoms): 263 to 777 s each on 16 vCPUs (AMD EPYC, Intel Xeon).", "HSE06-D3(BJ) single point in VASP, after a rough start in RPBE, 6 runs (144 to 151 atoms): 1,756 to 2,589 s each on 32 vCPUs (AMD EPYC, Intel Xeon).", "rev-vdW-DF2 single point of a molecule in VASP, after a rough start in RPBE, 2 runs (2 to 7 atoms): 47 to 128 s each on 8 vCPUs (AMD EPYC).", "RPBE single point of a molecule in VASP, after a rough start in RPBE, 2 runs (2 to 7 atoms): 17 to 72 s each on 8 vCPUs (AMD EPYC).", "HSE06-D3(BJ) single point of a molecule in VASP, after a rough start in RPBE, 2 runs (2 to 7 atoms): 33 to 55 s each on 8 vCPUs (AMD EPYC).", "r²SCAN+rVV10 force constants by finite differences in VASP, 5 runs (144 to 151 atoms): 5,004 to 29,687 s each on 32 vCPUs (AMD EPYC).", "r²SCAN+rVV10 force constants by finite differences in VASP, 2 runs (2 to 7 atoms): 316 to 1,571 s each on 8 vCPUs (AMD EPYC)."]}